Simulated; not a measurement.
{"formula": "Sr3LaBi3", "space_group": "P2_13", "property": "refractive index and optical absorption", "method": {"name": "r²SCAN with spin–orbit coupling, by independent particles, with the shift that would give HSE06's gap without the coupling, and without excitons, local fields or phonons", "program": "dft", "known_error": "In our tests it missed 15 measured gaps of compounds of Tl, Pb or Bi by 0.4 eV on average, mostly too low, and eight refractive indices were 4% too high."}, "notes": ["Each transition is smeared by 0.1 eV, which limits how well an onset is placed.", "The remaining notes are on the crystal's structure and ground state.", "The ground state's band edges weren't searched for again with spin–orbit coupling, so its gap with that may be too wide. The ground state's two gaps alone don't show whether spin–orbit coupling has inverted the bands.", "Without spin–orbit coupling, the gap in r²SCAN+rVV10 of a compound of Pb, Bi or Po can be far wider than the real one, as it is in PbTe and Bi₂Te₃.", "With spin–orbit coupling a gap in r²SCAN+rVV10 is usually too narrow, unless the bands are inverted, so it needn't be nearer the real one than the gap without."], "caution": "Some of these results are doubtful; see the notes after them.", "values": {"refractive_index_at_long_wavelengths": 3.66, "electronic_permittivity": 13.4, "refractive_index_at_589_nm": 3.55, "abbe_number": null, "onset_of_direct_absorption_at_1_per_μm_eV": 0.71, "onset_above_band_gap_eV": 0.08, "onset_of_direct_absorption_at_10_per_μm_eV": 1.32, "direct_absorption_at_589_nm_per_μm": 39, "efficiency_of_an_ideal_solar_cell_0.5_μm_thick_by_direct_absorption_percent": 19.6}, "structure": {"cell": {"a": 10.04}, "sites": [["Sr", "4a", 0.0709, 0.0709, 0.0709], ["Sr", "4a", 0.574, 0.574, 0.574], ["Sr", "4a", 0.8174, 0.8174, 0.8174], ["La", "4a", 0.3187, 0.3187, 0.3187], ["Bi", "12b", 0.0054, 0.25, 0.3801]], "relaxed_in": "r²SCAN+rVV10", "starting_structure": "a guess, made by putting other elements into another crystal's structure, and relaxing or resizing it with learned potentials"}, "ground_state": {"method": "r²SCAN+rVV10", "program": "dft", "energy_above_hull_meV_per_atom": 0, "magnetic_order": "none"}, "notes_on_the_results": {"notes": ["Every transition is moved up by 0.13 eV, which without the coupling would make the least direct gap 1.11 eV, as in HSE06. The coupling narrows r²SCAN's least direct gap by 0.47 eV, to 0.51 eV, which the shift makes 0.64 eV. It narrows r²SCAN's band gap by 0.47 eV, and the same change turns the 1.11 eV in HSE06 into 0.64 eV.", "Up to 8 eV, the mean ε₂, smoothed by 0.1 eV, has a peak of 13 at 2.0 eV.", "Light of 589 nm lies above the direct gap, so the index there is the real part of a complex one, which we haven't tested and which can change fast with the wavelength. The index doesn't rise from 656 nm to 486, where it is 3.95 and 3.22, so it has no Abbe number.", "Sunlight (AM1.5G) offers 61.2 mA/cm² above the band gap of 0.64 eV, of which a film 500 nm thick on a mirror, with no reflection at its front, absorbs 58.6. With only the radiative loss of a perfect absorber with that gap, a film's efficiency would be 19.6%.", "Without the coupling, by the same functional and shift, absorption would reach 1 per μm at 1.13 eV, which is 0.02 eV above its band gap of 1.11 eV; at 589 nm the absorption would be 36 per μm and the index 4.14; a film's efficiency would be 32.0%.", "The coupling could be strong enough here to have inverted the bands, which this crystal's symmetry wouldn't show. If it has, this isn't an ordinary insulator's spectrum. r²SCAN misplaces the f levels of La, so the transitions from or to them are unreliable.", "HSE06's own gap with the coupling is 0.53 eV, where this spectrum takes 0.64."]}, "run_times": {"this_property": ["r²SCAN single point (28 atoms, 3×3×3 k-mesh): 29 s on 4 vCPUs (AMD EPYC).", "r²SCAN single point (28 atoms, 54 k-points): 16 s on 16 vCPUs (AMD EPYC).", "r²SCAN single point with band energies (28 atoms, 3×3×3 k-mesh, bands at 22 k-points): 37 s on 16 vCPUs (AMD EPYC).", "r²SCAN single point with band energies (28 atoms, 3×3×3 k-mesh, bands at 2 k-points): 39 s on 4 vCPUs (AMD EPYC).", "HSE06 single point (28 atoms, 2×2×2 k-mesh): 29 s on 32 vCPUs (Intel Xeon).", "r²SCAN+SOC single point with band energies (28 atoms, 3×3×3 k-mesh, with a search for the band edges over many further k-points): 69 s on 16 vCPUs (AMD EPYC).", "r²SCAN+SOC ground state and band symmetries (28 atoms, 4×4×4 k-mesh): 12 min on 16 vCPUs (AMD EPYC).", "r²SCAN+SOC single point with independent-particle optics (28 atoms, 3×3×3 k-mesh, 9×9×9 k-mesh for the optics, 902 bands): 28 min on 16 vCPUs (AMD EPYC).", "r²SCAN single point with independent-particle optics (28 atoms, 3×3×3 k-mesh, 9×9×9 k-mesh for the optics, 451 bands): 3.9 min on 16 vCPUs (AMD EPYC).", "r²SCAN single point with independent-particle optics (28 atoms, 32 k-points, 451 bands, k·p interpolation between the k-points): 4.5 min on 4 vCPUs (AMD EPYC).", "Together these used 13 vCPU-hours."]}}